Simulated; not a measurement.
{"formula": "CsZnCrSe3", "space_group": "P2_1/m", "property": "magnetic ordering temperature, exchange couplings and magnons", "method": {"name": "r²SCAN+rVV10 fit to collinear orders' energies, with a classical Monte Carlo", "program": "The DFT code and UppASD 6.0.2", "known_error": "On insulators in our tests, it came within a quarter of the measured ordering temperature for 8 of 17, and was mostly too high."}, "notes": ["These values belong to the calculated collinear order, which may well not be the real one, and another order would have others.", "The couplings are from the energies of collinear orders, with the relaxed crystal held. 12 runs were made, in cells of up to 24 atoms. The k-meshes have 16 to 32 points.", "The Curie–Weiss temperature is much rougher than an ordering temperature, and can have the wrong sign where couplings compete.", "A coupling's neighbours are the number of such pairs that an atom of its first site has, on average.", "The model lacks the coupling between spins two steps apart along a row of neighbours that repeats every 3.88 Å. Where other fits of ours had such a coupling, it made 23 of 149 otherwise stable orders unstable, so a spiral isn't ruled out for the crystal.", "With the same couplings, quantum spins S would have mean-field and Curie–Weiss temperatures (S + 1)/S times as large as these classical ones.", "For Cr, Mn, Fe and Ni, r²SCAN's couplings are about 1.2 to 2.2 times too strong (judging by Alaei et al., arXiv:2504.15764). Classical spins order too low, which partly hides that in the temperature.", "The remaining notes are on the crystal's structure and ground state.", "Without a U, the gap in r²SCAN+rVV10 of a compound with moments on an open d shell can be several times too narrow.", "r²SCAN+rVV10 can choose the wrong magnetic order, or give one to a crystal that really has none."], "caution": "Some of these results are doubtful; see the notes after them.", "values": {"curie_temperature_K": null, "mean_field_temperature_K": 299, "curie_weiss_temperature_K": 299, "model_keeps_the_order": true, "magnon_bandwidth_meV": 79, "spin_wave_stiffness_meV_Å2": 18, "exchange_stiffness_pJ_per_m": 0.14, "mean_spins_with_what_they_induce_μB": {"Cr": 3.0}, "chief_couplings": [{"pair": "Cr–Cr", "distance_Å": 3.67, "neighbours": 2, "J_meV": 20.9}, {"pair": "Cr–Cr", "distance_Å": 3.89, "neighbours": 2, "J_meV": 17.6}, {"pair": "Cr–Cr", "distance_Å": 7.52, "neighbours": 2, "J_meV": 0.06}, {"pair": "Cr–Cr", "distance_Å": 7.79, "neighbours": 2, "J_meV": 0.14}]}, "structure": {"cell": {"a": 9, "b": 3.885, "c": 10.024, "beta": 114.5}, "sites": [["Cs", "2e", 0.2326, 0.25, 0.2545], ["Zn", "2e", 0.0817, 0.25, 0.6122], ["Cr", "2e", 0.6672, 0.25, 0.1362], ["Se", "2e", 0.1381, 0.25, 0.8658], ["Se", "2e", 0.5181, 0.25, 0.8648], ["Se", "2e", 0.7797, 0.25, 0.4372]], "relaxed_in": "r²SCAN+rVV10", "starting_structure": "a calculated one from the Open Quantum Materials Database"}, "ground_state": {"method": "r²SCAN+rVV10", "program": "dft", "energy_above_hull_meV_per_atom": 36, "magnetic_order": "ferromagnetic", "kind_of_order_is_decided_in_this_method": false}, "notes_on_the_results": {"notes": ["They are fitted to E = −Σ J e·e over pairs of unit vectors, so a positive J favours parallel spins. There are 4 couplings, out to 7.8 Å, which take in those of longer bonds. The fit has no separate term for one bond within that reach, at 6.61 Å, so its coupling is either missing or taken in by others. The fit misses the energies by 0.05 meV per spin, where those energies span 56 meV per spin.", "All of one atom's couplings add up to: Cr +77.4 meV.", "In the model this order is stable against every small turn, so no spiral, canting or other order lies lower.", "In a classical Monte Carlo (UppASD) it orders at 46 K, against 299 K in mean field. Its couplings of over a twentieth of the strongest join the spins only into chains. The Monte Carlo's figure then rests on what little holds the order together, and on the shape of the sample that was simulated, so it isn't given as a value. Whether and where the real crystal orders would also depend on quantum fluctuations and on the anisotropy, which is left out.", "The magnons are from linear spin-wave theory without anisotropy. Their stiffness is the geometric mean of three principal values that run from 2.8 to 230 meV Å².", "The remaining notes are on the crystal's structure and ground state.", "The magnetic order is undecided, since the lowest states are too close to rank with confidence.", "The gap depends on the order: in r²SCAN+rVV10 and on the same k-points, another state, with opposed spins and no net moment, has a gap that is 0.10 eV wider."]}, "run_times": {"this_property": ["r²SCAN+rVV10 single point, 2 runs (12 atoms, 32 k-points, spin-polarised): 23 to 26 s each on 4 vCPUs (Intel Xeon).", "r²SCAN+rVV10 single point, 10 runs (24 atoms, 16 k-points, spin-polarised): 11 to 21 s each on 16 vCPUs (Intel Xeon), summing to 2.6 min.", "UppASD, classical Heisenberg Monte Carlo temperature scan with the model's ground state and spin waves (2 spins and 8 couplings per cell, supercells of some thousands of spins): 17 s on 16 vCPUs (AMD EPYC).", "Together these used 49 vCPU-minutes."]}}